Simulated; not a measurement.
{"formula": "CaTiO3", "space_group": "Pm-3m", "property": "relaxed structure and ground state", "method": {"name": "BLYP", "program": "dft", "in_general": "The crystal is relaxed with density functional theory in a plane-wave PAW code, using BLYP, a GGA functional, with spin. DFT starts from a learned potential's guess (PET-MAD or PET-OMat) where that lies near the starting structure, and from the starting structure too where the guess goes far. A few collinear magnetic orders are tried wherever a moment survives, and the relaxation keeps the starting symmetry unless such an order lowers it. All this is at 0 K, for perfectly ordered crystals, without zero-point energy, spin–orbit coupling, a Hubbard U or long-range dispersion forces."}, "structure": {"cell": {"a": 3.913}, "sites": [["Ca", "1a", 0, 0, 0], ["Ti", "1b", 0.5, 0.5, 0.5], ["O", "3c", 0, 0.5, 0.5]], "relaxed_in": "BLYP", "starting_structure": "a calculated one from the Materials Project", "before_relaxation": {"space_group": "Pm-3m", "cell": {"a": 3.889}, "sites": [["Ca", "1a", 0, 0, 0], ["Ti", "1b", 0.5, 0.5, 0.5], ["O", "3c", 0, 0.5, 0.5]]}}, "values": {"volume_Å3_per_atom": 11.99, "density_g_per_cm3": 3.77, "formation_energy_eV_per_atom": -3.213, "band_gap_eV": 1.87, "least_direct_gap_eV": 2.33, "magnetic_order": "none"}, "notes_on_the_results": {"notes": ["Relaxed CaTiO₃: space group Pm-3m, 5 atoms in the primitive cell, 11.99 Å³ per atom, 3.77 g/cm³", "Neighbours: Ca has 12 O at 2.77 Å [CaO₁₂ cuboctahedron]. Ti has 6 O at 1.96 Å [TiO₆ octahedron]. O has 2 Ti at 1.96 Å (180° apart) and 4 Ca at 2.77 Å. The shortest Ca–Ti distance is 3.39 Å, Ca–Ca 3.91 Å and Ti–Ti 3.91 Å.", "Formation energy: −3.213 eV per atom, from fcc Ca (space group Fm-3m), hcp Ti (space group P6_3/mmc) and O₂ molecules.", "Magnetism: no moments survive from a start with parallel spins.", "Band gap (BLYP): 1.87 eV, indirect, from R to Γ. The least direct gap is 2.33 eV, at Γ."], "on_the_method": {"caveats": ["At room temperature the crystal is orthorhombic, so a measurement may be of that form and not of this one."]}}, "run_times": {"this_calculation": ["BLYP single point, 2 runs (5 atoms): 3 s (256 k-points, spin-polarised) and 3 s (686 k-points) on 4 vCPUs (Intel Xeon).", "BLYP relaxation (5 atoms, 256 k-points, 4 steps): 5 s on 4 vCPUs (Intel Xeon).", "BLYP single point with band energies, 2 runs (5 atoms, 128 k-points): 4 s (bands at 44 k-points) and 4 s (bands at 4 k-points) on 4 vCPUs (Intel Xeon).", "Together these used 76 vCPU-seconds."]}}